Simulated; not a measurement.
{"material": "monolayer GaS on Rh(111)", "family": "contacts to monolayer semiconductors", "design": {"channel": "GaS", "contact": "Rh", "face": null}, "system": "monolayer GaS on Rh(111)", "channel": "GaS", "contact": "Rh", "contact_structure": "fcc", "contact_face": "(111)", "method": "One unstrained sheet on a slab of the contact, relaxed in r²SCAN+rVV10 by our DFT code, with 0.1 eV of Gaussian smearing, from a structure that the learned potential PET-MAD had chosen and relaxed. The free sheet's HSE06 band edges, with spin–orbit shifts from r²SCAN in VASP, are placed by the electrostatic potential at the sheet's innermost atoms. The values are the cells' weighted mean.", "check_against_measurements": {"summary": "Against published spectra of 18 monolayers on clean conductors (such as those of Bruix et al.), hole barriers were 0.20 eV off (root mean square, and 0.64 at worst), and the change from one channel to another 0.13 eV off, while three monolayer transistors' electron barriers (Xing et al. and Liu et al.) were 0.16 to 0.63 eV under the calculated ones. The change from one contact to another is much less sure: in those spectra it was 0.23 eV off, no better than predicting no change (0.20), and in devices, mostly of thicker flakes that were calculated as one sheet, it was 0.34 eV off against 0.42, a gain that rests on one laboratory's series, with only 5 of 14 large calculated changes measured at half their size or more. One more measured contact gave no result, as its relaxation didn't settle. A later comparison, with one spectrum each of MoSSe, WSSe, PtTe₂, phosphorene, arsenene and PbI₂ (such as that of Sakano et al.), was worse: their hole barriers were 0.38 eV off (0.73 for phosphorene), and a change of channel 0.41 eV, against 0.73 for predicting none. Beyond those, only the dichalcogenides of Mo and W, PtSe₂, InSe and GaSe were compared. The other properties, the metallic compounds and most of the other contacts weren't.", "properties": {"electron barrier": {"bar": "missed, with an error of 0.23 eV in a change of contact in spectra, against 0.20 for predicting no change, though it met the bar in devices and, over all the spectra, for a change of channel", "least_change_taken_as_resolved": "0.45 eV"}, "hole barrier": {"bar": "missed, with an error of 0.23 eV in a change of contact in spectra, against 0.20 for predicting no change, though it met the bar in devices and, over all the spectra, for a change of channel", "least_change_taken_as_resolved": "0.45 eV"}}, "failed": {"a barrier's change between two contacts, against spectra": "an error in a change of 0.23 eV, against a bar of 0.40 and 0.20 for predicting no change, though it beat that against devices"}}, "limits": "This is an ideal, clean and static contact to an undoped sheet, unlike a metal that is evaporated straight onto one. The free sheet's edges are moved rigidly, which leaves out the contact's screening of the gap and the mixing of their states. Barriers read from transistors can be far lower. Only pure Fe, Co and Ni have spin, and no charge density wave is looked for, though a contact's free top layer can relax into one. The sheet can shift one thin slab's work function by up to about 0.3 eV.", "caution": "Some of these results are doubtful; see the notes after them.", "definitions": "The electron barrier is the sheet's conduction edge less the Fermi level, and the hole barrier the Fermi level less its valence edge. The spacing is between the two facing planes of atoms. The work of separation parts the two without letting either relax.", "free_sheet": {"structure": "GaSe type", "lattice_A": [3.576, 3.576], "ionisation_energy_eV": 6.808, "electron_affinity_eV": 3.534}, "values": {"electron_barrier_eV": 1.002, "hole_barrier_eV": 2.273, "work_function_of_slab_underside_eV": 5.216, "vacuum_level_change_on_adding_sheet_eV": -0.685, "rigid_work_of_separation_J_per_m2": 1.234, "spacing_between_outer_planes_A": 2.188}, "cells": [{"contact_thickness": "4 planes", "contact_strains": [0.0094, 0.0094], "area_A2": 44.3, "weight": 0.5, "values": {"electron_barrier_eV": 0.992, "hole_barrier_eV": 2.283, "work_function_of_slab_underside_eV": 5.182, "vacuum_level_change_on_adding_sheet_eV": -0.664, "rigid_work_of_separation_J_per_m2": 1.232, "spacing_between_outer_planes_A": 2.179}, "largest_force_eV_per_A": 0.007, "structure_from_learned_potential": {"cell_A": [[7.152, 0.0, 0.0], [-3.576, 6.194, 0.0], [0.0, 0.0, 27.421]], "symbols": ["Ga", "Ga", "S", "S", "Ga", "Ga", "S", "S", "Ga", "Ga", "S", "S", "Ga", "Ga", "S", "S", "Rh", "Rh", "Rh", "Rh", "Rh", "Rh", "Rh", "Rh", "Rh", "Rh", "Rh", "Rh", "Rh", "Rh", "Rh", "Rh", "Rh", "Rh", "Rh", "Rh", "Rh", "Rh", "Rh", "Rh", "Rh", "Rh", "Rh", "Rh"], "positions_A": [[2.339, 5.757, 19.299], [2.368, 5.758, 16.839], [2.308, 7.836, 20.344], [2.228, 7.833, 15.725], [0.496, 8.868, 19.299], [0.471, 8.879, 16.839], [0.519, 10.911, 20.422], [0.519, 10.9, 15.583], [5.874, 5.717, 19.298], [5.868, 5.678, 16.838], [5.861, 7.804, 20.344], [5.892, 7.725, 15.728], [4.094, 8.847, 19.229], [4.092, 8.84, 16.742], [4.113, 10.9, 20.344], [4.159, 10.956, 15.724], [0.003, 0.0, 13.439], [2.552, 0.913, 13.511], [0.511, 2.656, 13.406], [-1.538, 4.424, 13.442], [5.131, 1.76, 13.512], [3.064, 3.544, 13.441], [1.0, 5.297, 13.512], [2.554, 5.014, 11.296], [-2.043, 5.899, 11.296], [-0.511, 1.475, 11.296], [4.598, 3.244, 11.296], [4.087, 0.59, 11.296], [2.043, 2.36, 11.296], [0.0, 4.129, 11.296], [1.532, 3.834, 9.139], [4.087, 4.719, 9.139], [5.619, 0.295, 9.139], [3.576, 2.065, 9.139], [-0.511, 5.604, 9.139], [1.022, 1.18, 9.139], [-1.022, 2.949, 9.139], [0.511, 2.654, 7.0], [3.065, 3.539, 7.0], [1.022, 5.309, 7.0], [2.554, 0.885, 7.0], [-1.532, 4.424, 7.0], [3.576, 6.194, 7.0], [5.108, 1.77, 7.0]]}, "structure_after_dft": {"cell_A": [[7.152, 0.0, 0.0], [-3.576, 6.194, 0.0], [0.0, 0.0, 27.421]], "symbols": ["Ga", "Ga", "S", "S", "Ga", "Ga", "S", "S", "Ga", "Ga", "S", "S", "Ga", "Ga", "S", "S", "Rh", "Rh", "Rh", "Rh", "Rh", "Rh", "Rh", "Rh", "Rh", "Rh", "Rh", "Rh", "Rh", "Rh", "Rh", "Rh", "Rh", "Rh", "Rh", "Rh", "Rh", "Rh", "Rh", "Rh", "Rh", "Rh", "Rh", "Rh"], "positions_A": [[2.339, 5.756, 19.268], [2.386, 5.742, 16.824], [2.311, 7.838, 20.303], [2.236, 7.831, 15.719], [0.496, 8.87, 19.268], [0.486, 8.918, 16.824], [0.518, 10.91, 20.388], [0.517, 10.91, 15.456], [5.872, 5.718, 19.268], [5.834, 5.684, 16.825], [5.859, 7.806, 20.302], [5.901, 7.744, 15.721], [4.094, 8.846, 19.194], [4.094, 8.846, 16.729], [4.113, 10.895, 20.302], [4.144, 10.964, 15.722], [0.005, 0.001, 13.465], [2.549, 0.928, 13.509], [0.511, 2.654, 13.408], [-1.535, 4.419, 13.465], [5.149, 1.753, 13.509], [3.062, 3.543, 13.465], [0.988, 5.282, 13.509], [2.554, 5.014, 11.301], [-2.043, 5.899, 11.301], [-0.511, 1.475, 11.301], [4.598, 3.244, 11.301], [4.087, 0.59, 11.301], [2.043, 2.36, 11.301], [0.0, 4.129, 11.301], [1.532, 3.834, 9.162], [4.087, 4.719, 9.162], [5.619, 0.295, 9.162], [3.576, 2.065, 9.162], [-0.511, 5.604, 9.162], [1.022, 1.18, 9.162], [-1.022, 2.949, 9.162], [0.511, 2.654, 7.027], [3.065, 3.539, 7.027], [1.022, 5.309, 7.027], [2.554, 0.885, 7.027], [-1.532, 4.424, 7.027], [3.576, 6.194, 7.027], [5.108, 1.77, 7.027]]}}, {"contact_thickness": "5 planes", "contact_strains": [0.0094, 0.0094], "area_A2": 44.3, "weight": 0.5, "values": {"electron_barrier_eV": 1.012, "hole_barrier_eV": 2.263, "work_function_of_slab_underside_eV": 5.25, "vacuum_level_change_on_adding_sheet_eV": -0.706, "rigid_work_of_separation_J_per_m2": 1.235, "spacing_between_outer_planes_A": 2.197}, "largest_force_eV_per_A": 0.037, "structure_from_learned_potential": {"cell_A": [[7.152, 0.0, 0.0], [-3.576, 6.194, 0.0], [0.0, 0.0, 29.62]], "symbols": ["Ga", "Ga", "S", "S", "Ga", "Ga", "S", "S", "Ga", "Ga", "S", "S", "Ga", "Ga", "S", "S", "Rh", "Rh", "Rh", "Rh", "Rh", "Rh", "Rh", "Rh", "Rh", "Rh", "Rh", "Rh", "Rh", "Rh", "Rh", "Rh", "Rh", "Rh", "Rh", "Rh", "Rh", "Rh", "Rh", "Rh", "Rh", "Rh", "Rh", "Rh", "Rh", "Rh", "Rh", "Rh", "Rh", "Rh", "Rh"], "positions_A": [[3.872, 1.353, 21.495], [3.902, 1.355, 19.034], [3.84, 3.434, 22.537], [3.761, 3.429, 17.916], [2.03, 4.469, 21.49], [2.005, 4.48, 19.028], [2.052, 6.509, 22.62], [2.056, 6.504, 17.774], [7.407, 1.316, 21.494], [7.405, 1.275, 19.033], [7.397, 3.403, 22.538], [7.428, 3.32, 17.918], [5.628, 4.442, 21.424], [5.627, 4.432, 18.936], [5.646, 6.495, 22.54], [5.695, 6.549, 17.918], [-0.004, -0.0, 15.63], [2.532, 0.872, 15.703], [0.509, 2.683, 15.702], [-1.533, 4.425, 15.594], [5.111, 1.768, 15.631], [3.088, 3.529, 15.702], [1.018, 5.312, 15.626], [2.554, 5.014, 13.496], [-2.043, 5.899, 13.496], [-0.511, 1.475, 13.496], [4.598, 3.244, 13.496], [4.087, 0.59, 13.496], [2.043, 2.36, 13.496], [0.0, 4.129, 13.496], [1.532, 3.834, 11.308], [4.087, 4.719, 11.308], [5.619, 0.295, 11.308], [3.576, 2.065, 11.308], [-0.511, 5.604, 11.308], [1.022, 1.18, 11.308], [-1.022, 2.949, 11.308], [0.511, 2.654, 9.133], [3.065, 3.539, 9.133], [1.022, 5.309, 9.133], [2.554, 0.885, 9.133], [-1.532, 4.424, 9.133], [3.576, 6.194, 9.133], [5.108, 1.77, 9.133], [-0.511, 1.475, 7.0], [2.043, 2.36, 7.0], [0.0, 4.129, 7.0], [-2.043, 5.899, 7.0], [4.598, 3.244, 7.0], [2.554, 5.014, 7.0], [4.087, 0.59, 7.0]]}, "structure_after_dft": {"cell_A": [[7.152, 0.0, 0.0], [-3.576, 6.194, 0.0], [0.0, 0.0, 29.62]], "symbols": ["Ga", "Ga", "S", "S", "Ga", "Ga", "S", "S", "Ga", "Ga", "S", "S", "Ga", "Ga", "S", "S", "Rh", "Rh", "Rh", "Rh", "Rh", "Rh", "Rh", "Rh", "Rh", "Rh", "Rh", "Rh", "Rh", "Rh", "Rh", "Rh", "Rh", "Rh", "Rh", "Rh", "Rh", "Rh", "Rh", "Rh", "Rh", "Rh", "Rh", "Rh", "Rh", "Rh", "Rh", "Rh", "Rh", "Rh", "Rh"], "positions_A": [[3.871, 1.348, 21.467], [3.915, 1.333, 19.025], [3.847, 3.429, 22.503], [3.772, 3.418, 17.911], [2.034, 4.462, 21.467], [2.025, 4.502, 19.024], [2.053, 6.504, 22.583], [2.055, 6.5, 17.672], [7.407, 1.314, 21.466], [7.372, 1.284, 19.024], [7.395, 3.401, 22.502], [7.439, 3.34, 17.911], [5.629, 4.439, 21.393], [5.628, 4.438, 18.926], [5.645, 6.488, 22.502], [5.676, 6.557, 17.917], [0.002, -0.004, 15.642], [2.518, 0.86, 15.694], [0.51, 2.701, 15.694], [-1.531, 4.425, 15.585], [5.113, 1.774, 15.642], [3.107, 3.521, 15.693], [1.018, 5.312, 15.642], [2.554, 5.014, 13.493], [-2.043, 5.899, 13.493], [-0.511, 1.475, 13.493], [4.598, 3.244, 13.493], [4.087, 0.59, 13.493], [2.043, 2.36, 13.493], [0.0, 4.129, 13.493], [1.532, 3.834, 11.319], [4.087, 4.719, 11.319], [5.619, 0.295, 11.319], [3.576, 2.065, 11.319], [-0.511, 5.604, 11.319], [1.022, 1.18, 11.319], [-1.022, 2.949, 11.319], [0.511, 2.654, 9.157], [3.065, 3.539, 9.157], [1.022, 5.309, 9.157], [2.554, 0.885, 9.157], [-1.532, 4.424, 9.157], [3.576, 6.194, 9.157], [5.108, 1.77, 9.157], [-0.511, 1.475, 7.023], [2.043, 2.36, 7.023], [0.0, 4.129, 7.023], [-2.043, 5.899, 7.023], [4.598, 3.244, 7.023], [2.554, 5.014, 7.023], [4.087, 0.59, 7.023]]}}], "notes_on_the_results": {"notes": ["the sheet is chemically bound, by over 1 J/m², so mixed states may lie in its gap, and the barriers only say where the free sheet's edges would lie"]}, "run_times": ["starting structure from the learned potential PET-MAD, 2 runs (44 to 51 atoms): 35 s each on 16 vCPUs (AMD EPYC).", "r²SCAN+rVV10 relaxation in our DFT code, 2 runs (44 to 51 atoms): 229 to 246 s each on 16 vCPUs (Intel Xeon).", "r²SCAN+rVV10 single point in our DFT code, 2 runs (44 to 51 atoms): 140 to 144 s each on 16 vCPUs (AMD EPYC, Intel Xeon).", "r²SCAN+rVV10 single points on the whole and its two parts in our DFT code, 2 runs (44 to 51 atoms): 69 to 111 s each on 16 vCPUs (AMD EPYC, Intel Xeon)."]}